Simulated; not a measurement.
{"formula": "SrTiO3", "space_group": "Imma", "property": "spin–orbit splittings at the band edges", "method": {"name": "r²SCAN with spin–orbit coupling", "program": "dft", "known_error": "In our tests on 11 semiconductors with no atom heavier than tellurium, r²SCAN's split-off energies were typically 5% under the measured ones (in Carrier and Wei, arXiv:cond-mat/0403409), while its gaps are usually too narrow, and its spin splittings have had only one test against measurement (Sakano et al., arXiv:1205.3005)."}, "notes": ["The bands, and so the gap, were made self-consistent with spin–orbit coupling, with no atom moved.", "The crystal has an inversion, which with time reversal keeps every level twofold, so no band's spins are split.", "The remaining notes are on the crystal's structure and ground state.", "The gap in r²SCAN is typically 20 to 30% too narrow, by our tests."], "values": {"r²SCAN_gap_without_the_coupling_eV": 2.31, "r²SCAN_gap_with_the_coupling_eV": 2.29, "valence_top_at": "Γ", "conduction_bottom_at": "Γ", "valence_spin_splitting_meV": 0, "valence_spin_splitting_coefficient_α_eV_Å": 0, "conduction_spin_splitting_meV": 0, "conduction_spin_splitting_coefficient_α_eV_Å": 0}, "measured": ["The measured band gap is 3.25 eV, at an unstated temperature, for the crystal whose published structure has space group Pm-3m (quoted by Ricca and Aschauer, arXiv:2202.01073, 2022).", "A measured gap includes the effects of vibrations and of spin–orbit coupling, which usually narrow it, and an optical one is lower again by the exciton's binding. Where the gap is indirect, a value that isn't said to be direct or indirect may be the lowest direct gap.", "Measured on SrTiO3 (Pm-3m): band gap 3.2 eV (powder, photoelectrochemical photocurrent spectrum).", "Measured on SrTiO3 (perovskite): band gap 3.2 eV (approximate value).", "Measured on SrTiO3 (Pm-3m): band gap 3.2 eV (bulk)."], "structure": {"cell": {"a": 5.522, "b": 7.805, "c": 5.53}, "sites": [["Sr", "4e", 0, 0.25, 0.5003], ["Ti", "4a", 0, 0, 0], ["O", "4e", 0, 0.25, 0.0228], ["O", "8g", 0.25, 0.5115, 0.25]], "relaxed_in": "r²SCAN", "starting_structure": "a calculated one from the Open Quantum Materials Database"}, "ground_state": {"method": "r²SCAN", "program": "dft", "energy_above_hull_meV_per_atom": 0, "magnetic_order": "none"}, "notes_on_the_results": {"notes": ["Without the coupling, the conduction edge at Γ has three levels within 8.0 meV. With it, the second pair of levels there lies 4.3 meV higher than the first, and the third 32 meV higher. The closest fit to one threefold level has a split-off energy of 29 meV, with the reverse of the coupling's sign in p orbitals. That doesn't count as a value, since unrelated levels can fit so small an energy by chance.", "Without the coupling, the valence edge isn't a threefold level that lies clear of the other bands, so it gets no split-off energy.", "The remaining notes are on the crystal's structure and ground state.", "The crystal's relaxation began in space group Pnma with 20 atoms in the primitive cell, and ended within 0.03 Å of the higher symmetry of space group Imma."]}, "run_times": {"this_property": ["r²SCAN+SOC single point with band energies (10 atoms, 4×4×4 k-mesh, with a search for the band edges over many further k-points): 5 s on 16 vCPUs (AMD EPYC)."]}}